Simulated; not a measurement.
{"formula": "Ag3NbS4", "space_group": "P-43m", "property": "second-order optical susceptibility", "method": {"name": "r²SCAN perturbation theory to third order, for the electrons at low frequency with the ions held, on the structure from r²SCAN+rVV10", "program": "The DFT code, with our own scripts for the figures over directions", "known_error": "In our tests on 17 crystals with gaps over 1.5 eV in r²SCAN, a main entry was typically 15% from the one measured with infrared light and at worst 3 times it, in NaNO₂, and small entries were far rougher."}, "notes": ["The response has local fields but no excitons, and keeps r²SCAN's own gap, which is about 1.9 eV on its k-mesh, though a mesh can miss the band edges.", "d is half of χ⁽²⁾, in Voigt's notation with x, y and z along a, b and c. Symmetry, and Kleinman's at low frequency, gives the entries that aren't listed, and all change sign in the inverted crystal.", "A powder's d is Kurtz and Perry's root mean square over orientations, which ignores phase matching. The largest d is a size, without its sign.", "A direction in square brackets is a lattice vector's.", "The remaining notes are on the crystal's structure and ground state.", "r²SCAN+rVV10 puts Cu's and Ag's filled d levels too high, so such a compound's gap is typically 0.6 to 1.1 eV too narrow, and can close."], "values": {"powder_d_pm_per_V": 2.75, "largest_d_with_pump_and_harmonic_polarised_alike_pm_per_V": 3.76, "light_polarised_for_that_d": "along [111]", "d_pm_per_V": {"d14": -3.26}, "refractive_index": 2.197, "miller_ratio_pm_per_V": 0.049}, "structure": {"cell": {"a": 5.988}, "sites": [["Ag", "3c", 0, 0.5, 0.5], ["Nb", "1b", 0.5, 0.5, 0.5], ["S", "4e", 0.2741, 0.2741, 0.2741]], "relaxed_in": "r²SCAN+rVV10", "starting_structure": "a calculated one, made by putting other elements into a structure from the Materials Project or the Crystallography Open Database and relaxing it with the learned potential PET-OMat"}, "ground_state": {"method": "r²SCAN+rVV10", "program": "dft", "energy_above_hull_meV_per_atom": 41, "magnetic_order": "none"}, "notes_on_the_results": {"notes": ["Miller's ratio is the powder's d over the cube of the mean linear susceptibility. The run bounds its own numerical error at 0.01 pm/V in an entry of d."]}, "run_times": {"this_property": ["r²SCAN DFPT Raman tensors and χ⁽²⁾ with their ground state (8 atoms, 4×4×4 k-mesh, further k-points of its own for the field's response): 64 s on 16 vCPUs (Intel Xeon)."]}}